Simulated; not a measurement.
{"formula": "Ca2Pt3Ga5", "space_group": "Ibam", "property": "relaxed structure and formation energy", "method": {"name": "r²SCAN", "program": "our DFT code", "known_error": "On alloys and other crystals with few anions or none in our tests, it missed measured formation enthalpies by 0.05 eV per atom and volumes by 1.5% on average. Its competing phases and elements may have used any of our builds. Put on one zero, their energies agreed within 0.13 meV per atom in nine of ten, but about one magnetic run in fifty ended in another state."}, "notes": ["A learned potential took the relaxation's first steps, and DFT finished it. No distortion of lower symmetry was looked for, except any that an order of spins or orbitals brings, so the crystal may be unstable against one.", "The values with spin–orbit coupling rest on a further run, with no atom moved. All the others leave it out. In our tests on six compounds, our DFT code and VASP differed by 0.01 eV per atom on average in the coupling's effect on the formation energy.", "The hull is built from a list of measured and predicted phases of these elements, in the same method. Most of those were relaxed by a learned potential and then loosely by DFT, which in a few left the potential's cell as it was.", "In our tests the cohesive energies of 22 transition metals missed by 0.4 eV per atom on average, and a compound carries its elements' errors in proportion.", "The states at the Fermi level are averaged over about 0.1 eV.", "A label such as Pt1 counts that element's sites, in the structure's order.", "The formation energy is relative to fcc Ca, fcc Pt and α-Ga."], "caution": "Some of these results are doubtful; see the notes after them.", "values": {"formation_energy_eV_per_atom": -0.875, "energy_above_hull_meV_per_atom": 0, "cohesive_energy_eV_per_atom": 4.42, "band_gap_eV": 0.0, "states_at_fermi_level_per_eV_per_atom": 0.31, "unenhanced_sommerfeld_coefficient_mJ_per_K2_per_mol_of_atoms": 0.73, "density_g_per_cm3": 9.07, "volume_Å3_per_atom": 18.57, "magnetic_order": "none", "formation_energy_with_spin_orbit_eV_per_atom": -0.86, "band_gap_with_spin_orbit_eV": 0.0, "states_at_fermi_level_with_spin_orbit_per_eV_per_atom": 0.31, "dimensions_of_bonding": 3, "is_polar": false, "nearest_neighbours_Å": {"Pt–Ga": 2.46, "Ca–Ga": 3.12}, "neighbours": {"Ca": "10 Ga at 3.12 to 3.41 Å and 4 Pt (2 at 3.16, 1 at 3.26 and 1 at 3.29 Å)", "Pt1": "6 Ga (4 at 2.55 and 2 at 2.66 Å) and 2 Pt at 2.88 Å", "Pt2": "5 Ga (1 at 2.46 and 4 at 2.54 Å) and 4 Ca (2 at 3.16, 1 at 3.26 and 1 at 3.29 Å)", "Ga1": "4 Pt at 2.54 Å, 2 Ga at 2.88 Å and 4 Ca at 3.24 Å", "Ga2": "3 Pt (2 at 2.54 and 1 at 2.66 Å), 4 Ga (2 at 2.67 and 2 at 2.88 Å) and 4 Ca (2 at 3.26 and 2 at 3.31 Å)", "Ga3": "3 Pt (1 at 2.46 and 2 at 2.55 Å), 2 Ga at 2.67 Å and 4 Ca (2 at 3.12, 1 at 3.17 and 1 at 3.41 Å)"}, "lowest_mixture_of_other_formulas": [{"formula": "CaPt2Ga2", "space_group": "P4/nmm", "share_of_atoms": 0.4, "formation_energy_eV_per_atom": -0.955, "structure_is_from": "OQMD"}, {"formula": "CaPtGa2", "space_group": "Cmcm", "share_of_atoms": 0.32, "formation_energy_eV_per_atom": -0.853, "structure_is_by_analogy": true}, {"formula": "Ca2Pt3Ga9", "space_group": "Cmcm", "share_of_atoms": 0.28, "formation_energy_eV_per_atom": -0.697, "structure_is_by_analogy": true}], "energy_above_that_mixture_meV_per_atom": -25}, "structure": {"cell": {"a": 10.166, "b": 12.686, "c": 5.759}, "sites": [["Ca", "8j", 0.2263, 0.3601, 0], ["Pt", "4a", 0, 0, 0.25], ["Pt", "8j", 0.0976, 0.645, 0], ["Ga", "4b", 0.5, 0, 0.25], ["Ga", "8g", 0, 0.2101, 0.25], ["Ga", "8j", 0.1688, 0.0953, 0]], "relaxed_in": "r²SCAN", "before_relaxation": {"source": "a guess, made by putting other elements into another crystal's structure, and relaxing or resizing it with learned potentials", "space_group": "Ibam", "cell": {"a": 10.219, "b": 12.664, "c": 5.781}, "sites": [["Ca", "8j", 0.2267, 0.359, 0], ["Pt", "4a", 0, 0, 0.25], ["Pt", "8j", 0.0978, 0.6446, 0], ["Ga", "4b", 0.5, 0, 0.25], ["Ga", "8g", 0, 0.2107, 0.25], ["Ga", "8j", 0.1698, 0.0937, 0]]}}, "notes_on_the_results": {"notes": ["Learned potentials relaxed some other structures of this formula and put them higher, and DFT didn't calculate them, so one may still be lower. The nearest is in space group Cmc2_1, and is estimated to lie about 40 meV per atom higher.", "The relaxed crystal is itself among the listed phases, one built by analogy with a form of Sr₂Pt₃Ga₅.", "No lower state came from starting with parallel spins."]}, "run_times": {"relaxation_and_ground_state": ["The learned potential PET-MAD, first guess at the structure, which DFT may not use (20 atoms): 8 s on 4 vCPUs (AMD EPYC).", "Our DFT code, r²SCAN single point, 2 runs (20 atoms): 21 s (96 k-points, light settings) and 42 s (32 k-points, spin-polarised) on 4 vCPUs (Intel Xeon).", "Our DFT code, r²SCAN single point, 3 runs (20 atoms): from 17 s (288 k-points) to 23 s (96 k-points, spin-polarised, light settings) on 16 vCPUs, summing to 59 s.", "Our DFT code, r²SCAN relaxation (20 atoms, 135 k-points, 5 steps): 41 s on 16 vCPUs (Intel Xeon).", "Our DFT code, r²SCAN single point with band energies (20 atoms, 135 k-points, bands at 122 k-points): 40 s on 16 vCPUs (Intel Xeon).", "Our DFT code, r²SCAN single point with density of states (20 atoms, 45 k-points, 360-point k-mesh for the density of states): 15 s on 16 vCPUs (AMD EPYC).", "Our DFT code, r²SCAN+SOC single point with density of states (20 atoms, 45 k-points, 360-point k-mesh for the density of states): 31 s on 16 vCPUs (AMD EPYC).", "Together these used 54 vCPU-minutes."]}}